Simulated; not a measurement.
{"formula": "Mg8Rh2Pt", "space_group": "C2/m", "property": "orbital make-up of the electronic states", "method": {"name": "r²SCAN, with Löwdin's projections of the states", "program": "our DFT code", "known_error": "In our tests on 61 crystals, our DFT code and VASP agreed within 0.05 eV on a centre and 1 point on a share nine times in ten, but another choice of orbitals often changes a share by 10 to 60% of itself, and typically moves a centre by 0.1 eV, or by 0.3 for an early metal's d and 0.7 for a metal's p."}, "notes": ["Our DFT code projects the states on free atoms' orbitals, made orthogonal by Löwdin's method, and our own script averages over energy, so counts and shares are approximate.", "A shell's centre is the mean energy of the middle 80% of its filled states, over all its element's atoms, and its marks are the means around their 10% and 90% points. Its count includes its share of the bonds, so a formally empty shell has one too.", "Energies are from the Fermi level, and states are counted down to −12 eV. A shell may have gaps between its marks, so its centre is a mean and needn't be a level. Weight in a distant band can pull a mark far out, and the centre too.", "Densities of states are of both spins, and are converged to about 5%, except beside narrow peaks and in dips. Those at the Fermi level are averaged over about 0.1 eV, so beside a steep edge they take in its tail.", "These states are calculated without spin–orbit coupling, which would split Pt 5d."], "caution": "Some of these results are doubtful; see the notes after them.", "values": {"filled_shells": {"Rh 4d": {"electrons_per_atom": 9.0, "centre_eV": -2.11, "lower_mark_eV": -3.2, "upper_mark_eV": -1.2}, "Pt 5d": {"electrons_per_atom": 9.5, "centre_eV": -3.26, "lower_mark_eV": -4.1, "upper_mark_eV": -2.2}}, "states_at_the_fermi_level_per_eV_per_atom": 0.32, "mean_states_per_eV_per_atom_in_ranges_from_the_fermi_level": {"−1.5 to 0 eV": 0.45, "−0.3 to 0 eV": 0.34, "0 to 0.3 eV": 0.33, "0 to 1.5 eV": 0.31}, "shares_at_the_fermi_level_percent": {"Rh 4d": 19, "Pt 5d": 5, "the rest": 76}, "states_at_the_fermi_level_per_eV_per_atom_of_its_element": {"Rh 4d": 0.35, "Pt 5d": 0.16}}, "structure": {"cell": {"a": 14.073, "b": 4.457, "c": 6.797, "beta": 115.76}, "sites": [["Mg", "4i", 0.1201, 0, 0.4429], ["Mg", "4i", 0.1721, 0, 0.9129], ["Mg", "4i", 0.3442, 0, 0.7893], ["Mg", "4i", 0.4676, 0, 0.2684], ["Rh", "4i", 0.2946, 0, 0.348], ["Pt", "2a", 0, 0, 0]], "relaxed_in": "r²SCAN", "starting_structure": "a calculated one from the Alexandria database"}, "ground_state": {"method": "r²SCAN", "program": "our DFT code", "energy_above_hull_meV_per_atom": 35, "magnetic_order": "none"}, "notes_on_the_results": {"notes": ["Within 1.5 eV of the Fermi level the density of states, per eV and atom and averaged over about 0.1 eV, is highest (0.75) at the lower end of that range. Within 1.5 eV of the Fermi level it is lowest (0.27) at the upper end of that range.", "The rest of the states lies in shells that aren't named, such as most elements' outer s, or in no orbital, as between the atoms. At the Fermi level it is so large that the named shells are a poor description. Most metals' empty p shells aren't projected on, so their neighbours' counts and shares take in part of that weight."]}, "run_times": {"this_property": ["Our DFT code, r²SCAN single point with density of states (11 atoms, 486 k-points, 2,816-point k-mesh for the density of states): 57 s on 16 vCPUs (AMD EPYC)."]}}